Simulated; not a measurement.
{"formula": "C10H8Br4Cu2S8", "space_group": "P2_1/c", "property": "optical response and colour of a metal", "method": {"name": "r²SCAN+rVV10", "program": "dft", "known_error": "In our tests on 21 metals, its reflectance near 633 nm missed the measured one by 4 percentage points in the median, but by 19 to 28 in copper, TiN and AuAl₂, and in an earlier test by 38 in VN."}, "notes": ["The spectrum is that of independent particles, without local fields or spin–orbit coupling. The free electrons' damping isn't calculated, but taken as 0.1 eV. The transitions between bands are smeared by 0.1 eV, and their lifetimes, which would smooth peaks and dips, are left out.", "A reflectance is a flat surface's at normal incidence, and the colour is that of its mirror reflection in daylight. They and ε are means over polarisations. The film is free-standing and has that mean ε, and the sunlight is AM1.5G. The sphere is far smaller than the wavelength, and a value for a range is a mean over photon energy. The dip is the lowest clear local minimum from 390 to 750 nm, and its place is only rough.", "Local fields would change ε most for light polarised perpendicular to its chains.", "The lowest plasmon is taken as the first energy at which ε₁ rises through zero with an ε₂ under 2, or under 5 if that zero is sharp. The strongest peak of energy loss can lie far higher.", "The remaining notes are on the crystal's structure and ground state.", "r²SCAN binds monovalent Cu in halides too weakly against divalent Cu and the metal, by 0.3 to 0.5 eV for each Cu atom in our tests against measurement. So it makes the real CuCl, CuBr and CuI unstable, and halides with less Cu too stable."], "values": {"unscreened_plasma_energy_of_free_electrons_eV": 0.49, "least_unscreened_plasma_energy_over_polarisations_eV": 0.3, "polarisation_of_plasmon_and_onset": "in the direction in which the crystal conducts best", "lowest_plasmon_eV": 0.96, "interband_onset_eV": null, "width_of_clear_window_above_plasmon_eV": 0.15, "reflectance_percent": {"450 nm": 17, "550 nm": 14, "633 nm": 11, "650 nm": 10}, "permittivity_at_633_nm": {"ε1": 4.0, "ε2": 0.37}, "dip_in_reflectance": {"wavelength_nm": 690, "reflectance_percent": 10}, "interband_ε2": {"0.5 eV": 8.6, "0.75 eV": 2.0, "1 eV": 0.67, "1.25 eV": 1.2, "1.5 eV": 2.0, "2 eV": 0.4, "3 eV": 2.6, "5 eV": 2.3}, "colour_CIELAB": {"L*": 44, "a*": -1, "b*": -7, "C*": 7}, "sunlight_absorbed_by_an_opaque_piece_percent": 84, "daylight_through_a_10_nm_film_percent": 88, "width_of_hyperbolic_range_eV": 0.28, "absorption_of_a_small_sphere_in_water_um2_per_um3": {"400 to 700 nm": 4.9, "700 to 1350 nm": 4.1}, "mean_interband_ε2_from_800_to_2500_nm": 2.2}, "structure": {"cell": {"a": 9.364, "b": 10.685, "c": 12.824, "beta": 128.74}, "sites": [["Cu", "4e", 0.1449, 0.0713, 0.041], ["C", "4e", 0.0673, 0.523, 0.854], ["C", "4e", 0.0874, 0.6012, 0.7783], ["C", "4e", 0.267, 0.1742, 0.8564], ["C", "4e", 0.3053, 0.0441, 0.8344], ["C", "4e", 0.4077, 0.5154, 0.9602], ["H", "4e", 0.2398, 0.2405, 0.7811], ["H", "4e", 0.3259, 0.5222, 0.4075], ["H", "4e", 0.3841, 0.2067, 0.9557], ["H", "4e", 0.4261, 0.0447, 0.8392], ["S", "4e", 0.0804, 0.1829, 0.8638], ["S", "4e", 0.129, 0.5192, 0.1694], ["S", "4e", 0.267, 0.0442, 0.4905], ["S", "4e", 0.3047, 0.6139, 0.8253], ["Br", "4e", 0.1185, 0.6493, 0.4764], ["Br", "4e", 0.4364, 0.1573, 0.2125]], "relaxed_in": "r²SCAN+rVV10", "starting_structure": "a measured one from the Crystallography Open Database"}, "ground_state": {"method": "r²SCAN+rVV10", "program": "dft", "energy_above_hull_meV_per_atom": 157, "magnetic_order": "none"}, "notes_on_the_results": {"notes": ["The free electrons' plasma energy is 0.49 eV (0.7 nearly perpendicular to the bc plane, 0.3 at 4° from c and 0.3 along b). The plasmon is given for light polarised in the direction in which the crystal conducts best. With the transitions between bands, the lowest plasmon lies at 0.96 eV, where that polarisation's ε₁ rises through zero and ε₂, with the free electrons' part, is 1.1.", "Up to 8 eV, the mean ε₂ of the transitions between bands has local peaks of 1.9 at 1.5 eV, 2.6 at 3.0 eV and 3.1 at 4.2 eV. For light polarised in the direction in which the crystal conducts best, the ε₂ of the transitions between bands is already over 1 at 0.3 eV, the lowest energy that is looked at, so no onset is given. But it falls under 1 higher up. Counting only energies below 5 eV, it stays there longest from 1.78 eV, and that stretch ends at 2.54 eV. It stays under 1 from the plasmon up to 1.11 eV, which is a clear window of 0.15 eV.", "At 633 nm, depending on the polarisation, the reflectance runs from 8 to 15%, a contrast of 7 points.", "Between 0.5 and 5 eV, a small sphere of it in water absorbs with its most prominent peak at 0.87 eV, where its cross-section for each volume is 20 μm² per μm³ and ε is −3.2 + 1.5i for the polarisation that absorbs most. The sphere's plasmon needs ε₁ near −3.5 and a small ε₂.", "From 0.68 eV to 0.96 eV the crystal is hyperbolic: ε₁ is negative for one polarisation and positive for another, and in both larger in size than ε₂. The loss matters least at 0.84 eV, where ε is −4.0 + 1.8i at 60° from c and 2.8 + 0.41i along b. Its lower end is set by the positive ε₁, and just beyond it ε is 1.5 + 1.5i along b. Its upper end is set by the negative ε₁, and just beyond it ε is −0.97 + 1.0i at 59° from c.", "The remaining notes are on the crystal's structure and ground state.", "The ground state's Fermi level lies about 0.5 eV below a gap of about 1.3 eV, with 4 holes between them for every 64 atoms."]}, "run_times": {"this_property": ["r²SCAN+rVV10 single point with independent-particle optics (64 atoms, 60 k-points, 461 bands, k·p interpolation between the k-points): 3.0 min on 16 vCPUs (AMD EPYC)."]}}